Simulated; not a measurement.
{"formula": "WMoSn", "space_group": "I4/mmm", "property": "optical response and colour of a metal", "method": {"name": "r²SCAN", "program": "dft", "known_error": "In our tests on 21 metals, its reflectance near 633 nm missed the measured one by 4 percentage points in the median, but by 19 to 28 in copper, TiN and AuAl₂, and in an earlier test by 38 in VN."}, "notes": ["The spectrum is that of independent particles, without local fields or spin–orbit coupling. The free electrons' damping isn't calculated, but taken as 0.1 eV. The transitions between bands are smeared by 0.1 eV, and their lifetimes, which would smooth peaks and dips, are left out.", "A reflectance is a flat surface's at normal incidence, and the colour is that of its mirror reflection in daylight. They and ε are means over polarisations. The film is free-standing and has that mean ε, and the sunlight is AM1.5G. The sphere is far smaller than the wavelength, and a value for a range is a mean over photon energy. The dip is the lowest clear local minimum from 390 to 750 nm, and its place is only rough.", "The lowest plasmon is taken as the first energy at which ε₁ rises through zero with an ε₂ under 2, or under 5 if that zero is sharp. The strongest peak of energy loss can lie far higher. Over 8 eV ε₁ often grazes zero, so the plasmon can be many eV wide, and another zero could have counted. Its energy hasn't been tested against measurement.", "The remaining notes are on the crystal's structure and ground state.", "r²SCAN puts grey tin, the reference for Sn, about 0.1 eV per atom too far below white tin, the metal (against the real difference in Mehl et al., arXiv:2010.07168). So a metal's formation energy can be about 0.1 eV too high for each Sn atom, as our fit to measured intermetallics also finds, with a wide scatter. That changes its energy above the hull only where elemental Sn is a competing phase."], "structure": {"cell": {"a": 3.195, "c": 21.957}, "sites": [["W", "4e", 0, 0, 0.2126], ["Mo", "4e", 0, 0, 0.3529], ["Sn", "4e", 0, 0, 0.065]], "relaxed_in": "r²SCAN", "starting_structure": "a calculated one from the Alexandria database"}, "values": {"unscreened_plasma_energy_of_free_electrons_eV": 3.12, "least_unscreened_plasma_energy_over_polarisations_eV": 1.09, "polarisation_of_plasmon_and_onset": "across c", "lowest_plasmon_eV": 16.63, "interband_onset_eV": null, "reflectance_percent": {"450 nm": 57, "550 nm": 58, "633 nm": 58, "650 nm": 57}, "permittivity_at_633_nm": {"ε1": 28, "ε2": 34}, "dip_in_reflectance": {"wavelength_nm": 420, "reflectance_percent": 56}, "interband_ε2": {"0.5 eV": 11, "0.75 eV": 8.8, "1 eV": 15, "1.25 eV": 15, "1.5 eV": 27, "2 eV": 36, "3 eV": 28, "5 eV": 17}, "colour_CIELAB": {"L*": 81, "a*": -2, "b*": 1, "C*": 2}, "sunlight_absorbed_by_an_opaque_piece_percent": 45, "daylight_through_a_10_nm_film_percent": 11, "width_of_hyperbolic_range_eV": 0.21, "absorption_of_a_small_sphere_in_water_um2_per_um3": {"400 to 700 nm": 6.6, "700 to 1350 nm": 1.8}, "mean_interband_ε2_from_800_to_2500_nm": 15}, "ground_state": {"method": "r²SCAN", "program": "dft", "energy_above_hull_meV_per_atom": 47, "magnetic_order": "none"}, "notes_on_the_results": {"notes": ["The free electrons' plasma energy is 3.12 eV (3.7 across c and 1.1 along c). The plasmon is given for light polarised across c, where the crystal conducts best. That polarisation's ε₁ first rises through zero at 0.66 eV, but with an ε₂ of 13 that is too damped to count as a plasmon. The lowest zero that is sharp, or has little loss, is the plasmon at 16.63 eV.", "Up to 8 eV, the mean ε₂ of the transitions between bands has a local peak of 39 at 2.4 eV. For light polarised across c, the ε₂ of the transitions between bands is already over 1 at 0.3 eV, the lowest energy that is looked at, so no onset is given. A clear window, in which it stays under 1 just above the plasmon, is looked for only where the plasmon lies under 5 eV.", "At 633 nm, depending on the polarisation, it reflects 59% across c and 55% along c, a contrast of 4 points.", "Between 0.5 and 5 eV, a small sphere of it in water absorbs with its most prominent peak at 0.66 eV, where its cross-section for each volume is 3.5 μm² per μm³ and ε is 0.18 + 13i for the polarisation that absorbs most. By 5 eV that cross-section has risen further, to 32. The sphere's plasmon needs ε₁ near −3.5 and a small ε₂.", "From 0.3 eV, the lowest energy that is looked at, to 0.51 eV the crystal is hyperbolic: ε₁ is negative for one polarisation and positive for another, and in both larger in size than ε₂. The loss matters least at 0.32 eV, where ε is −94 + 56i across c and 31 + 18i along c. Its upper end is set by the negative ε₁, and just beyond it ε is −19 + 20i across c."]}, "run_times": {"this_property": ["r²SCAN single point with independent-particle optics (6 atoms, 512 k-points, 256-point k-mesh for the optics, 98 bands, k·p interpolation between the k-points): 58 s on 4 vCPUs (AMD EPYC)."]}}